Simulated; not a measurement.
{"formula": "Pd8Ga2Sn", "space_group": "Immm", "property": "Bader charges", "method": {"name": "r²SCAN, with Bader's analysis of the density", "program": "our DFT code", "known_error": "In our tests on over 100 crystals, our DFT code's and VASP's mean charges of an element differed by 0.01 e in the median, and by about 0.3 e at most, in perchlorates, where our DFT code's match a calculation with all the electrons."}, "notes": ["Sites are numbered by element in the order of the structure's list, and are given only where an element's atoms differ by 0.05 e or more.", "A Bader charge is not an oxidation state: in a salt it's usually smaller, and in an alloy it also counts how the atoms share the space.", "Our own script averages the atoms' charges, and gives any maximum of the density on a bond between two like atoms of a non-metal or metalloid to those atoms.", "Electrons between the atoms, as in an electride, count as an atom's unless the density has a maximum there.", "The values leave out spin–orbit coupling."], "values": {"mean_charges_e": {"Pd": -0.27, "Ga": 0.65, "Sn": 0.88}, "charges_of_unlike_sites_e": {"Pd1": -0.24, "Pd2": -0.26, "Pd3": -0.3}, "mean_basin_volumes_Å3": {"Pd": 16.6, "Ga": 11.7, "Sn": 15.2}}, "structure": {"cell": {"a": 4.067, "b": 6.927, "c": 12.133}, "sites": [["Pd", "4g", 0, 0.3031, 0], ["Pd", "4i", 0, 0, 0.1506], ["Pd", "8l", 0, 0.2229, 0.3361], ["Ga", "4j", 0.5, 0, 0.3161], ["Sn", "2b", 0, 0.5, 0.5]], "relaxed_in": "r²SCAN", "starting_structure": "a calculated one from the Alexandria database"}, "ground_state": {"method": "r²SCAN", "program": "our DFT code", "energy_above_hull_meV_per_atom": 34, "magnetic_order": "none"}, "run_times": {"this_property": ["Our DFT code, r²SCAN single point with Bader charges (11 atoms, 480 k-points): 75 s on 4 vCPUs (Intel Xeon)."]}}